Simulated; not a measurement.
{"formula": "KTl2Rh3F12", "space_group": "R-3m", "property": "relaxed structure and formation energy", "method": {"name": "r²SCAN", "program": "our DFT code", "known_error": "On oxides and halides in our tests, it missed measured formation enthalpies by 0.07 eV per atom and volumes by 1% on average. Its competing phases and elements may have used any of our builds. Put on one zero, their energies agreed within 0.13 meV per atom in nine of ten, but about one magnetic run in fifty ended in another state."}, "notes": ["A learned potential took the relaxation's first steps, and DFT finished it. No distortion of lower symmetry was looked for, except any that an order of spins or orbitals brings, so the crystal may be unstable against one.", "The values with spin–orbit coupling rest on a further run, with no atom moved. All the others leave it out. In our tests on six compounds, our DFT code and VASP differed by 0.01 eV per atom on average in the coupling's effect on the formation energy.", "The hull is built from a list of measured and predicted phases of these elements, in the same method. Most of those were relaxed by a learned potential and then loosely by DFT, which in a few left the potential's cell as it was.", "In our tests the cohesive energies of 22 transition metals missed by 0.4 eV per atom on average, and a compound carries its elements' errors in proportion.", "Without spin–orbit coupling, which lowers free atoms of Tl, Pb, Bi and Po, the cohesive energy is too high.", "A label such as F1 counts that element's sites, in the structure's order.", "The formation energy is relative to bcc K, hcp Tl, fcc Rh and F₂ molecules.", "Our list of phases has no other structure of this formula, so none was compared.", "In our tests on compounds of Rh, Ir, Pd, Pt or Au with oxygen or a halogen, the gap in r²SCAN was typically 30 to 50% narrower than HSE06's, which may itself be too wide."], "structure": {"cell": {"a": 7.364, "c": 18.226}, "sites": [["K", "3a", 0, 0, 0], ["Tl", "6c", 0, 0, 0.3716], ["Rh", "9d", 0.5, 0, 0.5], ["F", "18h", 0.1328, 0.8672, 0.1438], ["F", "18h", 0.1398, 0.8602, 0.7271]], "relaxed_in": "r²SCAN", "before_relaxation": {"source": "a calculated one from the Alexandria database", "space_group": "R-3m", "cell": {"a": 7.495, "c": 18.817}, "sites": [["K", "3a", 0, 0, 0], ["Tl", "6c", 0, 0, 0.3664], ["Rh", "9d", 0.5, 0, 0.5], ["F", "18h", 0.1333, 0.8667, 0.1453], ["F", "18h", 0.1427, 0.8573, 0.7283]]}}, "values": {"formation_energy_eV_per_atom": -2.02, "energy_above_hull_meV_per_atom": 3, "cohesive_energy_eV_per_atom": 3.79, "band_gap_eV": 1.47, "gap_is_direct": true, "least_direct_gap_eV": 1.47, "density_g_per_cm3": 5.73, "volume_Å3_per_atom": 15.85, "magnetic_order": "none", "formation_energy_with_spin_orbit_eV_per_atom": -2.002, "band_gap_with_spin_orbit_eV": 1.38, "least_direct_gap_with_spin_orbit_eV": 1.38, "dimensions_of_bonding": 3, "is_polar": false, "nearest_neighbours_Å": {"Rh–F": 1.97, "Tl–F": 2.53, "K–F": 2.7}, "neighbours": {"K": "12 F (6 at 2.70 and 6 at 3.12 Å)", "Tl": "3 F at 2.53 Å [distorted TlF₃ trigonal pyramid]", "Rh": "6 F (2 at 1.97 and 4 at 1.99 Å) [RhF₆ octahedron, angles 85 to 95°]", "F1": "2 Rh at 1.99 Å (135° apart) and 1 K at 3.12 Å", "F2": "1 Rh at 1.97 Å, 1 Tl at 2.53 Å and 1 K at 2.70 Å"}, "shortest_distances_of_other_pairs_Å": {"Rh–Rh": 3.68, "K–Rh": 3.71}, "lowest_mixture_of_other_formulas": [{"formula": "TlRhF4", "space_group": "C2/c", "share_of_atoms": 0.667, "formation_energy_eV_per_atom": -1.897, "structure_is_from": "OQMD"}, {"formula": "K5Rh3F14", "space_group": "P4/mnc", "share_of_atoms": 0.244, "formation_energy_eV_per_atom": -2.445, "structure_is_by_analogy": true}, {"formula": "RhF3", "space_group": "R-3c", "share_of_atoms": 0.089, "formation_energy_eV_per_atom": -1.811, "structure_is_from": "the Materials Project"}], "energy_above_that_mixture_meV_per_atom": 3}, "notes_on_the_results": {"notes": ["Through its 3 F, Tl shares corners with 3 Rh. Through its 6 F, Rh shares corners with 2 Tl and 4 Rh (Rh–F–Rh 135°). That count leaves out K.", "No moments survive from a start with parallel spins.", "The band gap is direct, at Γ."]}, "run_times": {"relaxation_and_ground_state": ["The learned potential PET-MAD, first guess at the structure, which DFT may not use (18 atoms): 20 s on 4 vCPUs (AMD EPYC).", "Our DFT code, r²SCAN single point, 2 runs (18 atoms, 3×3×3 k-mesh): 10 s and 26 s (spin-polarised) on 4 vCPUs (Intel Xeon).", "Our DFT code, r²SCAN relaxation (18 atoms, 3×3×3 k-mesh, 6 steps): 20 s on 4 vCPUs (Intel Xeon).", "Our DFT code, r²SCAN relaxation (18 atoms, 5×5×5 k-mesh, 2 steps): 10 s on 16 vCPUs (Intel Xeon).", "Our DFT code, r²SCAN single point with band energies, 2 runs (18 atoms, 3×3×3 k-mesh): 12 s (bands at 3 k-points) and 23 s (bands at 32 k-points) on 4 vCPUs (Intel Xeon).", "Our DFT code, r²SCAN+SOC single point with band energies (18 atoms, 3×3×3 k-mesh, bands at 9 k-points): 20 s on 16 vCPUs (Intel Xeon).", "Together these used 15 vCPU-minutes."]}}